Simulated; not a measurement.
{"formula": "Sc2Ir5P2", "space_group": "P4/mmm", "property": "Mössbauer parameters", "of": {"nucleus": "193Ir"}, "method": {"name": "r²SCAN", "program": "dft", "known_error": "These runs use's own PAW data, which differ from the ground state's."}, "notes": ["Spin–orbit coupling is left out, which can move the gradients at and beside Ir. In our tests it moved some heavy elements' by next to nothing, and Bi's in Bi₂Se₃ by over half.", "Where the asymmetry is near 1, the signs and Vzz's axis say little."], "values": {"sites": {"Ir1": {"isomer_shift_mm_per_s": -0.23, "quadrupole_splitting_mm_per_s": -0.98, "Vzz_1e21_V_per_m2": -6.35, "asymmetry": 0, "Vzz_axis": "along c (towards a neighbouring P)"}, "Ir2": {"isomer_shift_mm_per_s": 0.02, "quadrupole_splitting_mm_per_s": 0.33, "Vzz_1e21_V_per_m2": 1.92, "asymmetry": 0.82, "Vzz_axis": "along c"}}, "mean_isomer_shift_mm_per_s": -0.03}, "structure": {"cell": {"a": 4.006, "c": 8.431}, "sites": [["Sc", "1a", 0, 0, 0], ["Sc", "1b", 0, 0, 0.5], ["Ir", "1c", 0.5, 0.5, 0], ["Ir", "4i", 0, 0.5, 0.2374], ["P", "2h", 0.5, 0.5, 0.3689]], "relaxed_in": "r²SCAN", "starting_structure": "a calculated one from the Alexandria database"}, "ground_state": {"method": "r²SCAN", "program": "dft", "energy_above_hull_meV_per_atom": 0, "magnetic_order": "none"}, "notes_on_the_results": {"notes": ["The parameters are for atoms at rest. Velocities are for the γ ray of 73 keV. The splitting has the sign of eQVzz, for the ground level's tabulated quadrupole moment Q of +751 mb (Stone, IAEA, INDC(NDS)-0833, 2021). A site's number counts its element's sites in the structure's order.", "By Löwdin's projections in the DFT code, Ir1's d orbitals hold 8.05 electrons, and dxy + dx²−y² − (dxz + dyz)/2 − dz² is +0.03, with z along the axis of Vzz; Ir2's d orbitals hold 8.06 electrons, and dxy + dx²−y² − (dxz + dyz)/2 − dz² is −0.12, with z along the axis of Vzz. These counts move charge from anions to cations, so they compare only between sites with like neighbours, and to about 0.03 electron. A positive imbalance makes Vzz more positive, but uneven p orbitals, which aren't counted, often outweigh it.", "The isomer shift is against Ir metal, from the density at the nucleus by a straight line that is fitted to the measured shifts of 7 sites. So few sites make the known error itself unsure, and five of them are complex ions, which we calculated in salts of our own choice."]}, "run_times": {"this_property": ["r²SCAN single point with electric field gradients (9 atoms, 2,800 k-points): 89 s on 4 vCPUs (Intel Xeon).", "r²SCAN single point with electric field gradients on a coarser k-mesh as a check (9 atoms, 1,352 k-points): 73 s on 4 vCPUs (Intel Xeon).", "r²SCAN single point (9 atoms, 648 k-points): 21 s on 4 vCPUs (AMD EPYC).", "Together these used 12 vCPU-minutes."]}}